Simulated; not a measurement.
{"material": "amorphous SiO₂/largely crystalline HfO₂ with an oxide layer of 75% V and 25% Lu", "family": "dipole layers between amorphous silica and largely crystalline hafnia", "design": {"dopant": "Lu", "codopant": "V", "share": 75}, "added_cations_1e14_per_cm2": {"Lu": 1.81, "V": 5.44}, "method": "Learned potentials made this structure. NEP89 quenched the two films, and PET-MAD relaxed them, and then, with every mass set to 25 u, melted the middle of the stack at 5000 K, held it at 3200 K for 4.5 ps, cooled it to 1400 K in 9 ps and then to 100 K, and relaxed it. r²SCAN at 500 eV (PAW, Γ point, dipole correction) then relaxed it for up to 12 steps, towards 0.12 eV/Å. Atoms tagged 0 stayed where the potentials put them, and those tagged 2 moved as one body. The undoped stacks' and crystalline oxides' values were calculated beforehand in the DFT code, with the same PAW files. A threshold shift is the vacuum step of a blank, which is the same stack with a layer of HfO₂, less this stack's.", "check_against_measurements": "This method missed its check: for six elements, differences between mean shifts were 0.32 V off, where 0.25 was allowed and predicting no change gives 0.44. That supports a large change's direction, and not its size. The other quantities are unchecked. No measured shift was compared for Lu. No measured shift was compared for V.", "limits": "There is no silicon channel, gate metal or fixed charge, and the layer was put at the interface by hand. The potentials have no explicit long-range electrostatics. PET-MAD's energies favour large dipoles more than r²SCAN's do, so it probably exaggerates differences between layers. The slab's free faces can set its gap. The melt's height is fixed by an assumed volume for each oxide, which the added thickness mostly repeats.", "note": "This is one small glass. Its step scatters from glass to glass by 0.6 to 1.2 V, depending on the layer, so only the mean of many is a prediction. A state's shares are as the DFT code divides it among the atoms, and another division would give other shares.", "zero_of_the_shifts": "The blank only adds HfO₂ to HfO₂, which should shift nothing, yet its vacuum step lies 0.26 ± 0.05 V from that of the stack with no layer, for an unknown cause. So the zero of these shifts is unsure by about that much, and those from the blank were mostly more negative than the measured ones. This layer's mean shift is negative from the blank and positive from the stack with no layer, so the calculation doesn't show which way it moves a threshold.", "threshold_shift_of_all_cells_V": {"mean": -0.112, "standard_error": 0.066, "cells": 127, "mean_from_the_stack_with_no_layer": 0.15}, "r2SCAN": {"vacuum_step_hafnia_less_silica_eV": -1.417, "slab_gap_eV": 1.812, "highest_filled_state_shares": {"Si": 0.0, "O": 0.95, "Hf": 0.05, "V": 0.0, "Lu": 0.0}, "lowest_empty_state_shares": {"Si": 0.0, "O": 0.24, "Hf": 0.01, "V": 0.75, "Lu": 0.0}, "threshold_shift_V": -0.127, "largest_force_left_eV_per_angstrom": 0.105, "dopants": {"Lu": {"effective_coordination_number": 5.08, "oxygen_bond_angstrom": 2.193, "share_of_its_oxygens_on_Si": 0.6, "share_of_its_oxygens_on_Hf": 0.2}, "V": {"effective_coordination_number": 3.81, "oxygen_bond_angstrom": 1.724, "share_of_its_oxygens_on_Si": 0.05, "share_of_its_oxygens_on_Hf": 0.64}}, "Si_O_Si_bridges": 45, "oxygens_on_one_Si": 6, "O_O_bonds": 0}, "structure_from_the_learned_potentials": {"cell_angstrom": [10.5, 10.5, 30.0], "elements": "Si O Si Si Si O O O O Si O O Si O O O O O Si O O Si O O Si Si O Si O Si O O O O Si O O Si O Si O O O Si Si O Si Si Si O Si O O O Si O O O O O O O O Si O O O O O Si O O Hf O Hf O O O O O O Hf O O O Hf Hf O Hf O O Hf Hf Hf O O Hf O Hf O O Hf Hf Hf O Hf O O O Hf O O Hf Hf Hf O O O O O O Hf O O Hf O O O O O O O O O O Hf O O Hf Hf O O O O O V O O O O O O V O O V O V O O O O V Lu V O Lu O O O", "tags": "00001001110001000001110011011001110110111000011011000011100110111100100022121212221221212222211121112112212222112212212112211122222111111211111111111111111111111111111111", "positions_angstrom": [[8.664, 9.329, 6.371], [10.185, 8.838, 6.31], [7.684, 6.596, 6.224], [7.259, 2.282, 8.65], [7.848, 8.845, 11.744], [2.057, 10.131, 6.292], [5.978, 1.662, 7.856], [2.783, 5.301, 11.681], [4.537, 4.436, 13.426], [2.77, 2.362, 9.225], [9.453, 3.037, 5.377], [3.985, 9.291, 7.767], [4.941, 5.082, 6.397], [10.163, 10.422, 9.484], [10.035, 4.465, 7.626], [1.264, 8.725, 8.356], [8.048, 9.364, 7.891], [1.68, 3.224, 8.423], [7.469, 8.053, 8.691], [3.984, 9.305, 12.248], [3.594, 7.656, 10.074], [2.931, 8.514, 11.31], [6.226, 5.941, 5.881], [8.746, 0.332, 5.761], [5.237, 4.352, 9.364], [4.351, 5.471, 12.14], [8.416, 2.32, 7.535], [9.154, 0.707, 10.498], [4.122, 3.191, 9.446], [5.539, 1.998, 6.31], [4.389, 0.881, 6.04], [0.238, 6.022, 12.429], [2.076, 7.723, 12.377], [7.806, 1.298, 9.83], [3.386, 0.126, 7.082], [2.15, 1.951, 10.646], [0.646, 4.945, 10.102], [2.026, 5.938, 6.245], [8.84, 10.149, 11.687], [5.136, 10.299, 11.494], [6.739, 3.7, 9.229], [6.88, 1.986, 5.388], [7.811, 8.13, 5.623], [4.512, 8.522, 9.068], [0.859, 4.606, 8.54], [3.641, 2.167, 14.612], [0.988, 2.041, 11.752], [1.22, 8.806, 6.734], [1.198, 4.965, 11.644], [5.198, 5.146, 10.772], [9.922, 4.499, 5.997], [8.8, 5.603, 5.602], [1.813, 5.718, 7.846], [5.887, 7.891, 8.55], [0.447, 7.622, 12.315], [7.91, 7.787, 12.92], [4.861, 6.848, 12.768], [4.932, 5.23, 8.001], [3.539, 5.602, 5.779], [2.028, 9.66, 10.592], [9.994, 1.916, 11.135], [0.9, 5.006, 5.481], [5.008, 9.846, 9.964], [0.693, 9.212, 9.774], [7.812, 8.196, 10.25], [0.044, 8.081, 10.769], [4.967, 3.49, 6.086], [1.839, 7.519, 5.992], [10.438, 8.602, 13.463], [8.409, 1.913, 5.964], [7.998, 6.759, 7.839], [3.024, 1.074, 8.325], [6.122, 5.269, 23.097], [7.234, 3.519, 22.806], [1.919, 8.376, 19.338], [9.955, 0.017, 22.609], [1.633, 2.344, 17.003], [7.564, 1.77, 24.62], [10.386, 4.201, 18.661], [4.756, 1.766, 24.572], [9.954, 3.512, 22.605], [3.458, 0.016, 24.196], [6.941, 9.412, 16.92], [1.986, 0.016, 22.804], [7.235, 0.021, 22.807], [9.967, 10.367, 20.313], [0.87, 1.766, 23.086], [5.768, 5.361, 20.945], [0.872, 8.766, 23.088], [2.314, 8.767, 24.618], [2.313, 1.769, 24.612], [8.71, 3.516, 24.194], [0.872, 5.265, 23.087], [9.831, 3.649, 20.552], [8.546, 0.177, 14.645], [6.009, 8.749, 20.857], [6.123, 8.77, 23.095], [3.516, 8.867, 20.474], [7.185, 9.001, 19.041], [0.64, 8.726, 20.994], [4.706, 0.019, 22.613], [4.755, 7.079, 20.467], [9.671, 6.864, 20.572], [8.709, 0.019, 24.195], [7.566, 5.268, 24.623], [1.8, 0.019, 17.03], [10.008, 1.767, 24.565], [4.756, 5.268, 24.571], [1.984, 7.016, 22.805], [6.12, 1.77, 23.096], [3.813, 0.853, 17.03], [5.831, 7.16, 18.652], [3.458, 7.016, 24.197], [3.456, 3.516, 24.196], [8.368, 0.342, 16.585], [9.953, 7.015, 22.605], [4.756, 8.766, 24.568], [7.521, 4.844, 17.513], [2.313, 5.266, 24.617], [8.82, 2.296, 17.073], [5.999, 1.71, 20.982], [8.712, 7.017, 24.196], [7.566, 8.773, 24.622], [0.078, 1.75, 20.843], [6.451, 3.543, 20.261], [0.613, 5.244, 20.98], [4.705, 7.017, 22.612], [10.008, 5.265, 24.562], [4.705, 3.517, 22.613], [1.985, 3.518, 22.8], [10.008, 8.762, 24.564], [5.271, 3.392, 18.792], [0.883, 10.183, 18.924], [1.926, 5.342, 17.35], [1.914, 10.173, 15.065], [3.554, 2.694, 18.171], [8.214, 3.054, 19.446], [7.234, 7.02, 22.812], [10.486, 10.403, 14.285], [4.629, 0.13, 20.441], [4.995, 9.767, 15.095], [1.264, 0.866, 12.837], [3.359, 1.305, 19.598], [8.54, 0.026, 18.801], [8.646, 8.615, 20.446], [5.386, 0.016, 16.645], [4.196, 3.934, 16.393], [4.742, 1.178, 12.114], [1.007, 3.533, 12.36], [10.324, 10.318, 16.407], [2.613, 8.838, 17.565], [0.15, 2.151, 14.824], [8.981, 3.842, 17.62], [2.421, 3.849, 19.394], [6.5, 6.865, 15.839], [1.69, 5.325, 18.915], [1.953, 4.23, 14.844], [6.958, 6.529, 17.405], [8.263, 7.433, 17.951], [6.428, 9.574, 12.166], [8.498, 5.286, 20.639], [0.487, 6.908, 19.02], [0.808, 3.293, 15.773], [3.362, 0.365, 13.678], [3.68, 3.784, 14.814], [6.373, 1.291, 16.349], [6.09, 8.004, 13.965], [2.999, 6.497, 19.6], [9.953, 4.368, 16.224], [5.546, 10.24, 18.7]]}, "structure_after_r2SCAN": {"cell_angstrom": [10.5, 10.5, 30.0], "elements": "Si O Si Si Si O O O O Si O O Si O O O O O Si O O Si O O Si Si O Si O Si O O O O Si O O Si O Si O O O Si Si O Si Si Si O Si O O O Si O O O O O O O O Si O O O O O Si O O Hf O Hf O O O O O O Hf O O O Hf Hf O Hf O O Hf Hf Hf O O Hf O Hf O O Hf Hf Hf O Hf O O O Hf O O Hf Hf Hf O O O O O O Hf O O Hf O O O O O O O O O O Hf O O Hf Hf O O O O O V O O O O O O V O O V O V O O O O V Lu V O Lu O O O", "tags": "00001001110001000001110011011001110110111000011011000011100110111100100022121212221221212222211121112112212222112212212112211122222111111211111111111111111111111111111111", "positions_angstrom": [[8.664, 9.329, 6.371], [10.185, 8.838, 6.31], [7.684, 6.596, 6.224], [7.259, 2.282, 8.65], [7.817, 8.927, 11.727], [2.057, 10.131, 6.292], [5.978, 1.662, 7.856], [2.748, 5.341, 11.612], [4.503, 4.536, 13.382], [2.777, 2.367, 9.215], [9.453, 3.037, 5.377], [3.985, 9.291, 7.767], [4.941, 5.082, 6.397], [10.185, 10.434, 9.476], [10.035, 4.465, 7.626], [1.264, 8.725, 8.356], [8.048, 9.364, 7.891], [1.68, 3.224, 8.423], [7.469, 8.053, 8.691], [4.016, 9.35, 12.244], [3.598, 7.661, 10.082], [2.957, 8.52, 11.327], [6.226, 5.941, 5.881], [8.746, 0.332, 5.761], [5.243, 4.345, 9.348], [4.314, 5.517, 12.064], [8.416, 2.32, 7.535], [9.152, 0.724, 10.454], [4.138, 3.178, 9.435], [5.539, 1.998, 6.31], [4.389, 0.881, 6.04], [0.235, 6.06, 12.424], [2.073, 7.792, 12.42], [7.771, 1.261, 9.81], [3.386, 0.126, 7.082], [2.133, 1.96, 10.625], [0.601, 4.972, 10.082], [2.026, 5.938, 6.245], [8.88, 10.184, 11.678], [5.103, 10.394, 11.439], [6.75, 3.703, 9.225], [6.88, 1.986, 5.388], [7.811, 8.13, 5.623], [4.512, 8.522, 9.068], [0.859, 4.606, 8.54], [3.452, 2.298, 14.453], [0.921, 2.093, 11.665], [1.22, 8.806, 6.734], [1.163, 5.004, 11.61], [5.197, 5.157, 10.741], [9.922, 4.499, 5.997], [8.8, 5.603, 5.602], [1.813, 5.718, 7.846], [5.887, 7.891, 8.55], [0.447, 7.658, 12.318], [7.778, 7.886, 12.917], [4.772, 6.933, 12.636], [4.932, 5.23, 8.001], [3.539, 5.602, 5.779], [2.055, 9.664, 10.596], [9.945, 2.006, 11.006], [0.9, 5.006, 5.481], [4.99, 9.861, 9.939], [0.718, 9.226, 9.775], [7.812, 8.238, 10.249], [0.067, 8.095, 10.762], [4.967, 3.49, 6.086], [1.839, 7.519, 5.992], [10.366, 8.621, 13.442], [8.409, 1.913, 5.964], [7.998, 6.759, 7.839], [3.024, 1.074, 8.325], [5.704, 5.375, 22.893], [6.816, 3.625, 22.602], [1.595, 8.494, 19.167], [9.537, 0.122, 22.405], [1.397, 2.509, 16.839], [7.147, 1.876, 24.416], [10.105, 4.331, 18.453], [4.338, 1.872, 24.368], [9.536, 3.618, 22.4], [3.04, 0.122, 23.991], [6.69, 9.522, 16.725], [1.568, 0.121, 22.599], [6.818, 0.127, 22.603], [9.638, 10.459, 20.123], [0.453, 1.872, 22.882], [5.417, 5.474, 20.751], [0.454, 8.872, 22.884], [1.896, 8.873, 24.414], [1.895, 1.875, 24.408], [8.292, 3.622, 23.989], [0.454, 5.371, 22.883], [9.55, 3.718, 20.328], [8.36, 0.21, 14.489], [5.662, 8.856, 20.642], [5.705, 8.876, 22.891], [3.184, 8.99, 20.289], [6.874, 9.087, 18.837], [0.272, 8.808, 20.794], [4.288, 0.125, 22.408], [4.423, 7.189, 20.271], [9.31, 6.938, 20.357], [8.292, 0.124, 23.991], [7.149, 5.373, 24.418], [1.579, 0.186, 16.935], [9.59, 1.873, 24.361], [4.339, 5.374, 24.367], [1.566, 7.122, 22.6], [5.702, 1.875, 22.892], [3.605, 1.038, 16.843], [5.535, 7.237, 18.453], [3.041, 7.121, 23.992], [3.038, 3.622, 23.991], [8.162, 0.427, 16.412], [9.535, 7.121, 22.401], [4.338, 8.872, 24.364], [7.258, 4.906, 17.308], [1.895, 5.372, 24.413], [8.641, 2.375, 16.864], [5.655, 1.832, 20.778], [8.294, 7.122, 23.992], [7.148, 8.878, 24.418], [-0.221, 1.838, 20.666], [6.225, 3.678, 20.109], [0.252, 5.361, 20.783], [4.287, 7.123, 22.408], [9.59, 5.37, 24.358], [4.287, 3.622, 22.409], [1.567, 3.624, 22.596], [9.59, 8.868, 24.36], [5.021, 3.54, 18.652], [0.576, 10.304, 18.77], [1.651, 5.484, 17.128], [1.739, 10.34, 14.984], [3.312, 2.869, 18.014], [7.955, 3.111, 19.244], [6.816, 7.126, 22.608], [10.32, 10.466, 14.168], [4.308, 0.252, 20.233], [4.77, 9.918, 14.96], [1.113, 0.892, 12.73], [3.034, 1.388, 19.345], [8.238, 0.111, 18.616], [8.301, 8.694, 20.243], [5.162, 0.188, 16.505], [4.002, 4.062, 16.269], [4.63, 1.26, 12.022], [0.972, 3.565, 12.305], [10.12, 10.422, 16.274], [2.376, 8.998, 17.442], [-0.037, 2.278, 14.647], [8.745, 3.943, 17.369], [2.119, 3.994, 19.198], [6.243, 6.958, 15.686], [1.381, 5.47, 18.691], [1.786, 4.373, 14.681], [6.678, 6.589, 17.24], [7.974, 7.503, 17.779], [6.44, 9.758, 12.091], [8.141, 5.344, 20.42], [0.173, 7.006, 18.82], [0.608, 3.436, 15.582], [3.219, 0.452, 13.58], [3.512, 3.91, 14.686], [6.178, 1.433, 16.199], [5.904, 8.175, 13.85], [2.68, 6.626, 19.384], [9.708, 4.496, 16.004], [5.262, 10.362, 18.498]]}, "run_times": ["melt and quench of 2 cells with the learned potential PET-MAD, 64 runs (170 atoms): 2,165 to 5,495 s each on 4 vCPUs (AMD EPYC, Intel Xeon).", "r²SCAN relaxation, 128 runs (170 atoms): 115 to 897 s each on 16 vCPUs (AMD EPYC, Intel Xeon).", "HSE06 single point, 4 runs (170 atoms): 672 to 1,406 s each on 16 vCPUs (AMD EPYC, Intel Xeon)."]}